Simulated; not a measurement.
{"series": "Trapped holes in amorphous In–Ga–Zn oxide (In:Ga:Zn = 10:1:1)", "what_changes": "the site", "about": "These values are gathered from the members' own records, and the series may have further members that aren't given here. A pair of members is compared in the methods that have both. The methods disagree on it if two put it in opposite orders, each by more than any stated margin, and it's otherwise too close to tell if one is within that margin. Signs are counted likewise. A percentage is null where the mean size is within the margin. Agreement between methods doesn't show that they're right.", "quantities": [{"quantity": "the level (+2/0) from the conduction edge, in eV", "methods_and_checks": ["Plane-wave PAW DFT in our DFT code, in periodic amorphous cells of about 72 metal atoms that a learned potential quenched and r²SCAN relaxed. r²SCAN found the structures, and the hybrids are single points there. DD-PBE0 has 1/ε∞ of exact exchange, and HISS is a double range-separated hybrid. Each site is an O that was chosen for having the largest share of its cell's highest filled level in r²SCAN. \"HSE06, relaxed\" is no single point, but has each structure converged again in HSE06. At each charge DFT relaxed starting structures about the site. Where a first round of those gave a form of the wanted sort, with an even number of electrons, a learned potential proposed more. The lowest form of that sort was taken, which needn't be the lowest in the cell. Where hops were searched, it then settled, step by step, into any lower minimum that it reaches with its charge kept, either over less than 0.2 eV or, if that minimum is no hop away, by a way no higher than its lowest hop. The film wasn't annealed about it. No atom comes or goes, and charge 0 is the perfect film. At +2 two O are bonded, as a peroxide. The first starts lay within about 3.5 Å of the chosen O, and were followed wherever they relaxed to. At +1 one hole is trapped, within 4.2 Å of the chosen O, and may lie on other atoms. A single hole counts as trapped if two atoms have at least 0.45 of its spin in r²SCAN, by Hirshfeld's moments. r²SCAN tends to spread a hole, and to distort the film too little about it. It may find none where a hybrid would, and the hybrids' single points may bind one too weakly. That, or a missed form, would make the correlation energy U too low. So a hole was also relaxed in HSE06 directly, with the metals pushed back from one O near the defect, and the spin set there. It began from r²SCAN's lowest minimum, or from the form with no hole, and r²SCAN's starts may include its result. In \"HSE06, relaxed\", levels and comparisons between sites take the lower of the two forms, unless that hole went over 4.2 Å away. Where it's over 0.1 eV the lower, those comparisons leave out the other methods' values that involve this charge, as a film's means always do. They leave out those values in every method where HSE06's hole didn't stay at the defect, and r²SCAN's lies over 0.2 eV above one that spread or went elsewhere. A formation energy has the Fermi level at the same method's conduction edge and has Kumagai and Oba's correction for a charge's images. A level (q/q′) is the Fermi level at which those charges' lowest forms tie. Unless they say otherwise, levels are counted from the same method's conduction edge in the perfect cell, with its atoms at rest, so a positive one is in the band. The valence edge is that cell's highest filled level, and a level under it means that the holes would rather be in the band. Two charges' forms may lie at different places, and what is calculated from both then includes the energy of that move. A site that has no such form, as one that traps nothing, has no value. At 30 sites of ten such defects in three compositions, r²SCAN's search was repeated with up to twice the starts and other random shakes. Of their 55 forms, 51 kept their energy within 0.05 eV. The other four differed by 0.3 to 0.5 eV (20 to 35% of r²SCAN's mean gap), two each way, so a search can miss a lower form. In cells four times as large, relaxed again in r²SCAN at the lower cutoff and with no new search, 55 formation energies moved by 0.13 eV, and 39 levels by 0.12 (root mean squares; both about 9% of that gap). Those of charged added O, of two holes and of two trapped electrons moved by up to 0.5. One lone hole spread further there. At the same structures, 16 r²SCAN levels differed in VASP by 0.04 eV, and 47 formation energies by 0.08 (root mean squares; 3 and 6% of that gap). From each method's conduction edge, 27 two-electron levels of added O, and of N, F or Cl in an O's place, lay on average 0.60 eV higher in r²SCAN than in the RPA with G₀W₀'s edge, and 0.42 higher in HSE06 (20 and 14% of G₀W₀'s gap). DD-PBE0's and HISS's differed from the RPA's by 2 and 4% of it (root mean squares). No energy or level of this defect in an amorphous film was compared with a measurement, so those and their trends with composition are unchecked. We found no sound measured energy of a peroxide of In, Ga or Zn. In crystals, the enthalpies of making Li₂O₂, SrO₂ and BaO₂ from their metals' oxides and O₂ were compared with measured ones, at 298 K and with r²SCAN's harmonic modes. HSE06's were too high by 0.29 eV for each added O (a root mean square; 49% of their size), which misses our bar of 0.2 eV, DD-PBE0's by 49%, HISS's by 41% and r²SCAN's by 27%. HSE06's changes between metals were off by 17% of the measured changes, within our bar of 50%. In crystalline β-Ga₂O₃ a spin resonance is put down to a hole that traps itself on one O, though that is disputed. r²SCAN's search found none there, which is a miss. HSE06's direct relaxation was added after that, and so doesn't count, but traps one, with its level 0.14 eV (3% of the gap) over the valence edge. HSE06's gap of amorphous InGaZnO₄ is 21% under measured ones, and DD-PBE0's and HISS's are 8 to 9% over."], "members": [{"member": "cell 1, site 133", "r²SCAN": -0.99, "HSE06": -1.1, "DD-PBE0": -1.41, "HISS": -1.56, "HSE06, relaxed": -1.13}, {"member": "cell 2, site 172", "r²SCAN": -1.2, "HSE06": -1.27, "DD-PBE0": -1.57, "HISS": -1.69, "HSE06, relaxed": -1.29}, {"member": "cell 3, site 102", "r²SCAN": -0.83, "HSE06": -0.93, "DD-PBE0": -1.23, "HISS": -1.35, "HSE06, relaxed": -0.98}, {"member": "cell 4, site 144", "r²SCAN": -1.21, "HSE06": -1.31, "DD-PBE0": -1.61, "HISS": -1.74, "HSE06, relaxed": -1.34}, {"member": "cell 5, site 112", "r²SCAN": -1.03, "HSE06": -1.12, "DD-PBE0": -1.42, "HISS": -1.55, "HSE06, relaxed": -1.14}, {"member": "cell 6, site 85", "r²SCAN": -0.9, "HSE06": -1.05, "DD-PBE0": -1.36, "HISS": -1.54, "HSE06, relaxed": -1.07}, {"member": "cell 7, site 175", "note": "Its defect led to a lower form of the cell.", "r²SCAN": -1.03, "HSE06": -1.19, "DD-PBE0": -1.5, "HISS": -1.7, "HSE06, relaxed": -1.22}], "agreement": {"margin": 0.05, "all methods": {"on_each_member's_sign": {"agree": 7, "disagree": 0}, "on_each_pair's_order": {"agree": 13, "disagree": 0, "too_close_to_tell": 8}}, "HSE06 against r²SCAN": {"on_each_member's_sign": {"agree": 7, "disagree": 0}, "on_each_pair's_order": {"agree": 16, "disagree": 0, "too_close_to_tell": 5}, "mean_difference": -0.111, "mean_absolute_difference_as_percent_of_the_mean_size": 10.8, "mean_absolute_difference_in_changes_between_members_as_percent_of_their_mean_size": 22.5}, "DD-PBE0 against r²SCAN": {"on_each_member's_sign": {"agree": 7, "disagree": 0}, "on_each_pair's_order": {"agree": 16, "disagree": 0, "too_close_to_tell": 5}, "mean_difference": -0.416, "mean_absolute_difference_as_percent_of_the_mean_size": 40.5, "mean_absolute_difference_in_changes_between_members_as_percent_of_their_mean_size": 25.8}, "HISS against r²SCAN": {"on_each_member's_sign": {"agree": 7, "disagree": 0}, "on_each_pair's_order": {"agree": 13, "disagree": 0, "too_close_to_tell": 8}, "mean_difference": -0.563, "mean_absolute_difference_as_percent_of_the_mean_size": 54.8, "mean_absolute_difference_in_changes_between_members_as_percent_of_their_mean_size": 46.6}, "HSE06, relaxed against r²SCAN": {"on_each_member's_sign": {"agree": 7, "disagree": 0}, "on_each_pair's_order": {"agree": 17, "disagree": 0, "too_close_to_tell": 4}, "mean_difference": -0.14, "mean_absolute_difference_as_percent_of_the_mean_size": 13.6, "mean_absolute_difference_in_changes_between_members_as_percent_of_their_mean_size": 24.7}}}, {"quantity": "the level (+2/+1) from the conduction edge, in eV", "methods_and_checks": ["Plane-wave PAW DFT in our DFT code, in periodic amorphous cells of about 72 metal atoms that a learned potential quenched and r²SCAN relaxed. r²SCAN found the structures, and the hybrids are single points there. DD-PBE0 has 1/ε∞ of exact exchange, and HISS is a double range-separated hybrid. Each site is an O that was chosen for having the largest share of its cell's highest filled level in r²SCAN. \"HSE06, relaxed\" is no single point, but has each structure converged again in HSE06. At each charge DFT relaxed starting structures about the site. Where a first round of those gave a form of the wanted sort, with an even number of electrons, a learned potential proposed more. The lowest form of that sort was taken, which needn't be the lowest in the cell. Where hops were searched, it then settled, step by step, into any lower minimum that it reaches with its charge kept, either over less than 0.2 eV or, if that minimum is no hop away, by a way no higher than its lowest hop. The film wasn't annealed about it. No atom comes or goes, and charge 0 is the perfect film. At +2 two O are bonded, as a peroxide. The first starts lay within about 3.5 Å of the chosen O, and were followed wherever they relaxed to. At +1 one hole is trapped, within 4.2 Å of the chosen O, and may lie on other atoms. A single hole counts as trapped if two atoms have at least 0.45 of its spin in r²SCAN, by Hirshfeld's moments. r²SCAN tends to spread a hole, and to distort the film too little about it. It may find none where a hybrid would, and the hybrids' single points may bind one too weakly. That, or a missed form, would make the correlation energy U too low. So a hole was also relaxed in HSE06 directly, with the metals pushed back from one O near the defect, and the spin set there. It began from r²SCAN's lowest minimum, or from the form with no hole, and r²SCAN's starts may include its result. In \"HSE06, relaxed\", levels and comparisons between sites take the lower of the two forms, unless that hole went over 4.2 Å away. Where it's over 0.1 eV the lower, those comparisons leave out the other methods' values that involve this charge, as a film's means always do. They leave out those values in every method where HSE06's hole didn't stay at the defect, and r²SCAN's lies over 0.2 eV above one that spread or went elsewhere. A formation energy has the Fermi level at the same method's conduction edge and has Kumagai and Oba's correction for a charge's images. A level (q/q′) is the Fermi level at which those charges' lowest forms tie. Unless they say otherwise, levels are counted from the same method's conduction edge in the perfect cell, with its atoms at rest, so a positive one is in the band. The valence edge is that cell's highest filled level, and a level under it means that the holes would rather be in the band. Two charges' forms may lie at different places, and what is calculated from both then includes the energy of that move. A site that has no such form, as one that traps nothing, has no value. At 30 sites of ten such defects in three compositions, r²SCAN's search was repeated with up to twice the starts and other random shakes. Of their 55 forms, 51 kept their energy within 0.05 eV. The other four differed by 0.3 to 0.5 eV (20 to 35% of r²SCAN's mean gap), two each way, so a search can miss a lower form. In cells four times as large, relaxed again in r²SCAN at the lower cutoff and with no new search, 55 formation energies moved by 0.13 eV, and 39 levels by 0.12 (root mean squares; both about 9% of that gap). Those of charged added O, of two holes and of two trapped electrons moved by up to 0.5. One lone hole spread further there. At the same structures, 16 r²SCAN levels differed in VASP by 0.04 eV, and 47 formation energies by 0.08 (root mean squares; 3 and 6% of that gap). From each method's conduction edge, 27 two-electron levels of added O, and of N, F or Cl in an O's place, lay on average 0.60 eV higher in r²SCAN than in the RPA with G₀W₀'s edge, and 0.42 higher in HSE06 (20 and 14% of G₀W₀'s gap). DD-PBE0's and HISS's differed from the RPA's by 2 and 4% of it (root mean squares). No energy or level of this defect in an amorphous film was compared with a measurement, so those and their trends with composition are unchecked. We found no sound measured energy of a peroxide of In, Ga or Zn. In crystals, the enthalpies of making Li₂O₂, SrO₂ and BaO₂ from their metals' oxides and O₂ were compared with measured ones, at 298 K and with r²SCAN's harmonic modes. HSE06's were too high by 0.29 eV for each added O (a root mean square; 49% of their size), which misses our bar of 0.2 eV, DD-PBE0's by 49%, HISS's by 41% and r²SCAN's by 27%. HSE06's changes between metals were off by 17% of the measured changes, within our bar of 50%. In crystalline β-Ga₂O₃ a spin resonance is put down to a hole that traps itself on one O, though that is disputed. r²SCAN's search found none there, which is a miss. HSE06's direct relaxation was added after that, and so doesn't count, but traps one, with its level 0.14 eV (3% of the gap) over the valence edge. HSE06's gap of amorphous InGaZnO₄ is 21% under measured ones, and DD-PBE0's and HISS's are 8 to 9% over."], "members": [{"member": "cell 1, site 133", "HSE06, relaxed": -0.87}, {"member": "cell 2, site 172", "note": "Its charges' forms lie 5.4 Å apart.", "r²SCAN": -1.17, "HSE06": -0.9, "DD-PBE0": -1.2, "HISS": -1.27, "HSE06, relaxed": -0.96}, {"member": "cell 3, site 102", "r²SCAN": -0.78, "HSE06": -0.44, "DD-PBE0": -0.73, "HISS": -0.69, "HSE06, relaxed": -0.6}, {"member": "cell 4, site 144", "HSE06, relaxed": -0.84}, {"member": "cell 5, site 112", "note": "Its charges' forms lie 2.6 Å apart.", "r²SCAN": -0.88, "HSE06": -0.71, "DD-PBE0": -1.02, "HISS": -1.1, "HSE06, relaxed": -0.76}, {"member": "cell 6, site 85", "note": "Its charges' forms lie 2.2 Å apart.", "r²SCAN": -0.7, "HSE06": -0.6, "DD-PBE0": -0.9, "HISS": -1.02, "HSE06, relaxed": -0.63}, {"member": "cell 7, site 175", "note": "Its defect led to a lower form of the cell. Its charges' forms lie 3.9 Å apart.", "r²SCAN": -0.84, "HSE06": -0.79, "DD-PBE0": -1.09, "HISS": -1.27, "HSE06, relaxed": -0.86}], "agreement": {"margin": 0.05, "all methods": {"on_each_member's_sign": {"agree": 5, "disagree": 0}, "on_each_pair's_order": {"agree": 7, "disagree": 1, "too_close_to_tell": 2}}, "r²SCAN against HSE06, relaxed": {"on_each_member's_sign": {"agree": 5, "disagree": 0}, "on_each_pair's_order": {"agree": 8, "disagree": 0, "too_close_to_tell": 2}, "mean_difference": -0.112, "mean_absolute_difference_as_percent_of_the_mean_size": 15.7, "mean_absolute_difference_in_changes_between_members_as_percent_of_their_mean_size": 60.0}, "HSE06 against HSE06, relaxed": {"on_each_member's_sign": {"agree": 5, "disagree": 0}, "on_each_pair's_order": {"agree": 9, "disagree": 0, "too_close_to_tell": 1}, "mean_difference": 0.074, "mean_absolute_difference_as_percent_of_the_mean_size": 9.7, "mean_absolute_difference_in_changes_between_members_as_percent_of_their_mean_size": 29.5}, "DD-PBE0 against HSE06, relaxed": {"on_each_member's_sign": {"agree": 5, "disagree": 0}, "on_each_pair's_order": {"agree": 9, "disagree": 0, "too_close_to_tell": 1}, "mean_difference": -0.226, "mean_absolute_difference_as_percent_of_the_mean_size": 29.7, "mean_absolute_difference_in_changes_between_members_as_percent_of_their_mean_size": 32.6}, "HISS against HSE06, relaxed": {"on_each_member's_sign": {"agree": 5, "disagree": 0}, "on_each_pair's_order": {"agree": 8, "disagree": 0, "too_close_to_tell": 2}, "mean_difference": -0.308, "mean_absolute_difference_as_percent_of_the_mean_size": 40.4, "mean_absolute_difference_in_changes_between_members_as_percent_of_their_mean_size": 75.8}}}, {"quantity": "the level (+1/0) from the conduction edge, in eV", "methods_and_checks": ["Plane-wave PAW DFT in our DFT code, in periodic amorphous cells of about 72 metal atoms that a learned potential quenched and r²SCAN relaxed. r²SCAN found the structures, and the hybrids are single points there. DD-PBE0 has 1/ε∞ of exact exchange, and HISS is a double range-separated hybrid. Each site is an O that was chosen for having the largest share of its cell's highest filled level in r²SCAN. \"HSE06, relaxed\" is no single point, but has each structure converged again in HSE06. At each charge DFT relaxed starting structures about the site. Where a first round of those gave a form of the wanted sort, with an even number of electrons, a learned potential proposed more. The lowest form of that sort was taken, which needn't be the lowest in the cell. Where hops were searched, it then settled, step by step, into any lower minimum that it reaches with its charge kept, either over less than 0.2 eV or, if that minimum is no hop away, by a way no higher than its lowest hop. The film wasn't annealed about it. No atom comes or goes, and charge 0 is the perfect film. At +2 two O are bonded, as a peroxide. The first starts lay within about 3.5 Å of the chosen O, and were followed wherever they relaxed to. At +1 one hole is trapped, within 4.2 Å of the chosen O, and may lie on other atoms. A single hole counts as trapped if two atoms have at least 0.45 of its spin in r²SCAN, by Hirshfeld's moments. r²SCAN tends to spread a hole, and to distort the film too little about it. It may find none where a hybrid would, and the hybrids' single points may bind one too weakly. That, or a missed form, would make the correlation energy U too low. So a hole was also relaxed in HSE06 directly, with the metals pushed back from one O near the defect, and the spin set there. It began from r²SCAN's lowest minimum, or from the form with no hole, and r²SCAN's starts may include its result. In \"HSE06, relaxed\", levels and comparisons between sites take the lower of the two forms, unless that hole went over 4.2 Å away. Where it's over 0.1 eV the lower, those comparisons leave out the other methods' values that involve this charge, as a film's means always do. They leave out those values in every method where HSE06's hole didn't stay at the defect, and r²SCAN's lies over 0.2 eV above one that spread or went elsewhere. A formation energy has the Fermi level at the same method's conduction edge and has Kumagai and Oba's correction for a charge's images. A level (q/q′) is the Fermi level at which those charges' lowest forms tie. Unless they say otherwise, levels are counted from the same method's conduction edge in the perfect cell, with its atoms at rest, so a positive one is in the band. The valence edge is that cell's highest filled level, and a level under it means that the holes would rather be in the band. Two charges' forms may lie at different places, and what is calculated from both then includes the energy of that move. A site that has no such form, as one that traps nothing, has no value. At 30 sites of ten such defects in three compositions, r²SCAN's search was repeated with up to twice the starts and other random shakes. Of their 55 forms, 51 kept their energy within 0.05 eV. The other four differed by 0.3 to 0.5 eV (20 to 35% of r²SCAN's mean gap), two each way, so a search can miss a lower form. In cells four times as large, relaxed again in r²SCAN at the lower cutoff and with no new search, 55 formation energies moved by 0.13 eV, and 39 levels by 0.12 (root mean squares; both about 9% of that gap). Those of charged added O, of two holes and of two trapped electrons moved by up to 0.5. One lone hole spread further there. At the same structures, 16 r²SCAN levels differed in VASP by 0.04 eV, and 47 formation energies by 0.08 (root mean squares; 3 and 6% of that gap). From each method's conduction edge, 27 two-electron levels of added O, and of N, F or Cl in an O's place, lay on average 0.60 eV higher in r²SCAN than in the RPA with G₀W₀'s edge, and 0.42 higher in HSE06 (20 and 14% of G₀W₀'s gap). DD-PBE0's and HISS's differed from the RPA's by 2 and 4% of it (root mean squares). No energy or level of this defect in an amorphous film was compared with a measurement, so those and their trends with composition are unchecked. We found no sound measured energy of a peroxide of In, Ga or Zn. In crystals, the enthalpies of making Li₂O₂, SrO₂ and BaO₂ from their metals' oxides and O₂ were compared with measured ones, at 298 K and with r²SCAN's harmonic modes. HSE06's were too high by 0.29 eV for each added O (a root mean square; 49% of their size), which misses our bar of 0.2 eV, DD-PBE0's by 49%, HISS's by 41% and r²SCAN's by 27%. HSE06's changes between metals were off by 17% of the measured changes, within our bar of 50%. In crystalline β-Ga₂O₃ a spin resonance is put down to a hole that traps itself on one O, though that is disputed. r²SCAN's search found none there, which is a miss. HSE06's direct relaxation was added after that, and so doesn't count, but traps one, with its level 0.14 eV (3% of the gap) over the valence edge. HSE06's gap of amorphous InGaZnO₄ is 21% under measured ones, and DD-PBE0's and HISS's are 8 to 9% over."], "members": [{"member": "cell 1, site 133", "HSE06, relaxed": -1.4}, {"member": "cell 2, site 172", "r²SCAN": -1.23, "HSE06": -1.64, "DD-PBE0": -1.95, "HISS": -2.11, "HSE06, relaxed": -1.61}, {"member": "cell 3, site 102", "r²SCAN": -0.88, "HSE06": -1.42, "DD-PBE0": -1.73, "HISS": -2.01, "HSE06, relaxed": -1.36}, {"member": "cell 4, site 144", "HSE06, relaxed": -1.84}, {"member": "cell 5, site 112", "r²SCAN": -1.18, "HSE06": -1.52, "DD-PBE0": -1.83, "HISS": -1.99, "HSE06, relaxed": -1.52}, {"member": "cell 6, site 85", "r²SCAN": -1.09, "HSE06": -1.51, "DD-PBE0": -1.82, "HISS": -2.06, "HSE06, relaxed": -1.51}, {"member": "cell 7, site 175", "note": "Its defect led to a lower form of the cell.", "r²SCAN": -1.22, "HSE06": -1.59, "DD-PBE0": -1.9, "HISS": -2.14, "HSE06, relaxed": -1.58}], "agreement": {"margin": 0.05, "all methods": {"on_each_member's_sign": {"agree": 5, "disagree": 0}, "on_each_pair's_order": {"agree": 3, "disagree": 1, "too_close_to_tell": 6}}, "r²SCAN against HSE06, relaxed": {"on_each_member's_sign": {"agree": 5, "disagree": 0}, "on_each_pair's_order": {"agree": 6, "disagree": 0, "too_close_to_tell": 4}, "mean_difference": 0.396, "mean_absolute_difference_as_percent_of_the_mean_size": 26.1, "mean_absolute_difference_in_changes_between_members_as_percent_of_their_mean_size": 59.6}, "HSE06 against HSE06, relaxed": {"on_each_member's_sign": {"agree": 5, "disagree": 0}, "on_each_pair's_order": {"agree": 8, "disagree": 0, "too_close_to_tell": 2}, "mean_difference": -0.02, "mean_absolute_difference_as_percent_of_the_mean_size": 1.3, "mean_absolute_difference_in_changes_between_members_as_percent_of_their_mean_size": 26.3}, "DD-PBE0 against HSE06, relaxed": {"on_each_member's_sign": {"agree": 5, "disagree": 0}, "on_each_pair's_order": {"agree": 8, "disagree": 0, "too_close_to_tell": 2}, "mean_difference": -0.33, "mean_absolute_difference_as_percent_of_the_mean_size": 21.8, "mean_absolute_difference_in_changes_between_members_as_percent_of_their_mean_size": 26.3}, "HISS against HSE06, relaxed": {"on_each_member's_sign": {"agree": 5, "disagree": 0}, "on_each_pair's_order": {"agree": 5, "disagree": 0, "too_close_to_tell": 5}, "mean_difference": -0.546, "mean_absolute_difference_as_percent_of_the_mean_size": 36.0, "mean_absolute_difference_in_changes_between_members_as_percent_of_their_mean_size": 73.7}}}, {"quantity": "the level (+2/0) over the valence edge, in eV", "methods_and_checks": ["Plane-wave PAW DFT in our DFT code, in periodic amorphous cells of about 72 metal atoms that a learned potential quenched and r²SCAN relaxed. r²SCAN found the structures, and the hybrids are single points there. DD-PBE0 has 1/ε∞ of exact exchange, and HISS is a double range-separated hybrid. Each site is an O that was chosen for having the largest share of its cell's highest filled level in r²SCAN. \"HSE06, relaxed\" is no single point, but has each structure converged again in HSE06. At each charge DFT relaxed starting structures about the site. Where a first round of those gave a form of the wanted sort, with an even number of electrons, a learned potential proposed more. The lowest form of that sort was taken, which needn't be the lowest in the cell. Where hops were searched, it then settled, step by step, into any lower minimum that it reaches with its charge kept, either over less than 0.2 eV or, if that minimum is no hop away, by a way no higher than its lowest hop. The film wasn't annealed about it. No atom comes or goes, and charge 0 is the perfect film. At +2 two O are bonded, as a peroxide. The first starts lay within about 3.5 Å of the chosen O, and were followed wherever they relaxed to. At +1 one hole is trapped, within 4.2 Å of the chosen O, and may lie on other atoms. A single hole counts as trapped if two atoms have at least 0.45 of its spin in r²SCAN, by Hirshfeld's moments. r²SCAN tends to spread a hole, and to distort the film too little about it. It may find none where a hybrid would, and the hybrids' single points may bind one too weakly. That, or a missed form, would make the correlation energy U too low. So a hole was also relaxed in HSE06 directly, with the metals pushed back from one O near the defect, and the spin set there. It began from r²SCAN's lowest minimum, or from the form with no hole, and r²SCAN's starts may include its result. In \"HSE06, relaxed\", levels and comparisons between sites take the lower of the two forms, unless that hole went over 4.2 Å away. Where it's over 0.1 eV the lower, those comparisons leave out the other methods' values that involve this charge, as a film's means always do. They leave out those values in every method where HSE06's hole didn't stay at the defect, and r²SCAN's lies over 0.2 eV above one that spread or went elsewhere. A formation energy has the Fermi level at the same method's conduction edge and has Kumagai and Oba's correction for a charge's images. A level (q/q′) is the Fermi level at which those charges' lowest forms tie. Unless they say otherwise, levels are counted from the same method's conduction edge in the perfect cell, with its atoms at rest, so a positive one is in the band. The valence edge is that cell's highest filled level, and a level under it means that the holes would rather be in the band. Two charges' forms may lie at different places, and what is calculated from both then includes the energy of that move. A site that has no such form, as one that traps nothing, has no value. At 30 sites of ten such defects in three compositions, r²SCAN's search was repeated with up to twice the starts and other random shakes. Of their 55 forms, 51 kept their energy within 0.05 eV. The other four differed by 0.3 to 0.5 eV (20 to 35% of r²SCAN's mean gap), two each way, so a search can miss a lower form. In cells four times as large, relaxed again in r²SCAN at the lower cutoff and with no new search, 55 formation energies moved by 0.13 eV, and 39 levels by 0.12 (root mean squares; both about 9% of that gap). Those of charged added O, of two holes and of two trapped electrons moved by up to 0.5. One lone hole spread further there. At the same structures, 16 r²SCAN levels differed in VASP by 0.04 eV, and 47 formation energies by 0.08 (root mean squares; 3 and 6% of that gap). From each method's conduction edge, 27 two-electron levels of added O, and of N, F or Cl in an O's place, lay on average 0.60 eV higher in r²SCAN than in the RPA with G₀W₀'s edge, and 0.42 higher in HSE06 (20 and 14% of G₀W₀'s gap). DD-PBE0's and HISS's differed from the RPA's by 2 and 4% of it (root mean squares). No energy or level of this defect in an amorphous film was compared with a measurement, so those and their trends with composition are unchecked. We found no sound measured energy of a peroxide of In, Ga or Zn. In crystals, the enthalpies of making Li₂O₂, SrO₂ and BaO₂ from their metals' oxides and O₂ were compared with measured ones, at 298 K and with r²SCAN's harmonic modes. HSE06's were too high by 0.29 eV for each added O (a root mean square; 49% of their size), which misses our bar of 0.2 eV, DD-PBE0's by 49%, HISS's by 41% and r²SCAN's by 27%. HSE06's changes between metals were off by 17% of the measured changes, within our bar of 50%. In crystalline β-Ga₂O₃ a spin resonance is put down to a hole that traps itself on one O, though that is disputed. r²SCAN's search found none there, which is a miss. HSE06's direct relaxation was added after that, and so doesn't count, but traps one, with its level 0.14 eV (3% of the gap) over the valence edge. HSE06's gap of amorphous InGaZnO₄ is 21% under measured ones, and DD-PBE0's and HISS's are 8 to 9% over."], "members": [{"member": "cell 1, site 133", "r²SCAN": 0.04, "HSE06": 0.98, "DD-PBE0": 1.36, "HISS": 1.42, "HSE06, relaxed": 1.01}, {"member": "cell 2, site 172", "r²SCAN": -0.1, "HSE06": 0.84, "DD-PBE0": 1.22, "HISS": 1.31, "HSE06, relaxed": 0.89}, {"member": "cell 3, site 102", "r²SCAN": 0.06, "HSE06": 1.01, "DD-PBE0": 1.39, "HISS": 1.49, "HSE06, relaxed": 1.04}, {"member": "cell 4, site 144", "r²SCAN": -0.18, "HSE06": 0.77, "DD-PBE0": 1.15, "HISS": 1.24, "HSE06, relaxed": 0.8}, {"member": "cell 5, site 112", "r²SCAN": -0.04, "HSE06": 0.89, "DD-PBE0": 1.27, "HISS": 1.37, "HSE06, relaxed": 0.98}, {"member": "cell 6, site 85", "r²SCAN": 0.14, "HSE06": 0.98, "DD-PBE0": 1.36, "HISS": 1.4, "HSE06, relaxed": 1.03}, {"member": "cell 7, site 175", "note": "Its defect led to a lower form of the cell.", "r²SCAN": 0.1, "HSE06": 0.97, "DD-PBE0": 1.35, "HISS": 1.34, "HSE06, relaxed": 0.98}], "agreement": {"margin": 0.05, "all methods": {"on_each_member's_sign": {"agree": 3, "disagree": 2, "too_close_to_tell": 2}, "on_each_pair's_order": {"agree": 10, "disagree": 2, "too_close_to_tell": 9}}, "HSE06 against r²SCAN": {"on_each_member's_sign": {"agree": 3, "disagree": 2, "too_close_to_tell": 2}, "on_each_pair's_order": {"agree": 14, "disagree": 0, "too_close_to_tell": 7}, "mean_difference": 0.917, "mean_absolute_difference_as_percent_of_the_mean_size": 972.7, "mean_absolute_difference_in_changes_between_members_as_percent_of_their_mean_size": 34.2}, "DD-PBE0 against r²SCAN": {"on_each_member's_sign": {"agree": 3, "disagree": 2, "too_close_to_tell": 2}, "on_each_pair's_order": {"agree": 14, "disagree": 0, "too_close_to_tell": 7}, "mean_difference": 1.3, "mean_absolute_difference_as_percent_of_the_mean_size": 1375.8, "mean_absolute_difference_in_changes_between_members_as_percent_of_their_mean_size": 34.2}, "HISS against r²SCAN": {"on_each_member's_sign": {"agree": 3, "disagree": 2, "too_close_to_tell": 2}, "on_each_pair's_order": {"agree": 11, "disagree": 2, "too_close_to_tell": 8}, "mean_difference": 1.36, "mean_absolute_difference_as_percent_of_the_mean_size": 1447.0, "mean_absolute_difference_in_changes_between_members_as_percent_of_their_mean_size": 63.0}, "HSE06, relaxed against r²SCAN": {"on_each_member's_sign": {"agree": 3, "disagree": 2, "too_close_to_tell": 2}, "on_each_pair's_order": {"agree": 12, "disagree": 0, "too_close_to_tell": 9}, "mean_difference": 0.959, "mean_absolute_difference_as_percent_of_the_mean_size": 1016.7, "mean_absolute_difference_in_changes_between_members_as_percent_of_their_mean_size": 43.2}}}, {"quantity": "the level (+2/+1) over the valence edge, in eV", "methods_and_checks": ["Plane-wave PAW DFT in our DFT code, in periodic amorphous cells of about 72 metal atoms that a learned potential quenched and r²SCAN relaxed. r²SCAN found the structures, and the hybrids are single points there. DD-PBE0 has 1/ε∞ of exact exchange, and HISS is a double range-separated hybrid. Each site is an O that was chosen for having the largest share of its cell's highest filled level in r²SCAN. \"HSE06, relaxed\" is no single point, but has each structure converged again in HSE06. At each charge DFT relaxed starting structures about the site. Where a first round of those gave a form of the wanted sort, with an even number of electrons, a learned potential proposed more. The lowest form of that sort was taken, which needn't be the lowest in the cell. Where hops were searched, it then settled, step by step, into any lower minimum that it reaches with its charge kept, either over less than 0.2 eV or, if that minimum is no hop away, by a way no higher than its lowest hop. The film wasn't annealed about it. No atom comes or goes, and charge 0 is the perfect film. At +2 two O are bonded, as a peroxide. The first starts lay within about 3.5 Å of the chosen O, and were followed wherever they relaxed to. At +1 one hole is trapped, within 4.2 Å of the chosen O, and may lie on other atoms. A single hole counts as trapped if two atoms have at least 0.45 of its spin in r²SCAN, by Hirshfeld's moments. r²SCAN tends to spread a hole, and to distort the film too little about it. It may find none where a hybrid would, and the hybrids' single points may bind one too weakly. That, or a missed form, would make the correlation energy U too low. So a hole was also relaxed in HSE06 directly, with the metals pushed back from one O near the defect, and the spin set there. It began from r²SCAN's lowest minimum, or from the form with no hole, and r²SCAN's starts may include its result. In \"HSE06, relaxed\", levels and comparisons between sites take the lower of the two forms, unless that hole went over 4.2 Å away. Where it's over 0.1 eV the lower, those comparisons leave out the other methods' values that involve this charge, as a film's means always do. They leave out those values in every method where HSE06's hole didn't stay at the defect, and r²SCAN's lies over 0.2 eV above one that spread or went elsewhere. A formation energy has the Fermi level at the same method's conduction edge and has Kumagai and Oba's correction for a charge's images. A level (q/q′) is the Fermi level at which those charges' lowest forms tie. Unless they say otherwise, levels are counted from the same method's conduction edge in the perfect cell, with its atoms at rest, so a positive one is in the band. The valence edge is that cell's highest filled level, and a level under it means that the holes would rather be in the band. Two charges' forms may lie at different places, and what is calculated from both then includes the energy of that move. A site that has no such form, as one that traps nothing, has no value. At 30 sites of ten such defects in three compositions, r²SCAN's search was repeated with up to twice the starts and other random shakes. Of their 55 forms, 51 kept their energy within 0.05 eV. The other four differed by 0.3 to 0.5 eV (20 to 35% of r²SCAN's mean gap), two each way, so a search can miss a lower form. In cells four times as large, relaxed again in r²SCAN at the lower cutoff and with no new search, 55 formation energies moved by 0.13 eV, and 39 levels by 0.12 (root mean squares; both about 9% of that gap). Those of charged added O, of two holes and of two trapped electrons moved by up to 0.5. One lone hole spread further there. At the same structures, 16 r²SCAN levels differed in VASP by 0.04 eV, and 47 formation energies by 0.08 (root mean squares; 3 and 6% of that gap). From each method's conduction edge, 27 two-electron levels of added O, and of N, F or Cl in an O's place, lay on average 0.60 eV higher in r²SCAN than in the RPA with G₀W₀'s edge, and 0.42 higher in HSE06 (20 and 14% of G₀W₀'s gap). DD-PBE0's and HISS's differed from the RPA's by 2 and 4% of it (root mean squares). No energy or level of this defect in an amorphous film was compared with a measurement, so those and their trends with composition are unchecked. We found no sound measured energy of a peroxide of In, Ga or Zn. In crystals, the enthalpies of making Li₂O₂, SrO₂ and BaO₂ from their metals' oxides and O₂ were compared with measured ones, at 298 K and with r²SCAN's harmonic modes. HSE06's were too high by 0.29 eV for each added O (a root mean square; 49% of their size), which misses our bar of 0.2 eV, DD-PBE0's by 49%, HISS's by 41% and r²SCAN's by 27%. HSE06's changes between metals were off by 17% of the measured changes, within our bar of 50%. In crystalline β-Ga₂O₃ a spin resonance is put down to a hole that traps itself on one O, though that is disputed. r²SCAN's search found none there, which is a miss. HSE06's direct relaxation was added after that, and so doesn't count, but traps one, with its level 0.14 eV (3% of the gap) over the valence edge. HSE06's gap of amorphous InGaZnO₄ is 21% under measured ones, and DD-PBE0's and HISS's are 8 to 9% over."], "members": [{"member": "cell 1, site 133", "HSE06, relaxed": 1.28}, {"member": "cell 2, site 172", "note": "Its charges' forms lie 5.4 Å apart.", "r²SCAN": -0.07, "HSE06": 1.21, "DD-PBE0": 1.6, "HISS": 1.73, "HSE06, relaxed": 1.22}, {"member": "cell 3, site 102", "r²SCAN": 0.11, "HSE06": 1.49, "DD-PBE0": 1.89, "HISS": 2.15, "HSE06, relaxed": 1.42}, {"member": "cell 4, site 144", "HSE06, relaxed": 1.3}, {"member": "cell 5, site 112", "note": "Its charges' forms lie 2.6 Å apart.", "r²SCAN": 0.11, "HSE06": 1.29, "DD-PBE0": 1.68, "HISS": 1.81, "HSE06, relaxed": 1.36}, {"member": "cell 6, site 85", "note": "Its charges' forms lie 2.2 Å apart.", "r²SCAN": 0.34, "HSE06": 1.43, "DD-PBE0": 1.82, "HISS": 1.92, "HSE06, relaxed": 1.47}, {"member": "cell 7, site 175", "note": "Its defect led to a lower form of the cell. Its charges' forms lie 3.9 Å apart.", "r²SCAN": 0.29, "HSE06": 1.37, "DD-PBE0": 1.76, "HISS": 1.78, "HSE06, relaxed": 1.34}], "agreement": {"margin": 0.05, "all methods": {"on_each_member's_sign": {"agree": 4, "disagree": 1}, "on_each_pair's_order": {"agree": 4, "disagree": 2, "too_close_to_tell": 4}}, "r²SCAN against HSE06, relaxed": {"on_each_member's_sign": {"agree": 4, "disagree": 1}, "on_each_pair's_order": {"agree": 5, "disagree": 1, "too_close_to_tell": 4}, "mean_difference": -1.21, "mean_absolute_difference_as_percent_of_the_mean_size": 88.5, "mean_absolute_difference_in_changes_between_members_as_percent_of_their_mean_size": 117.2}, "HSE06 against HSE06, relaxed": {"on_each_member's_sign": {"agree": 5, "disagree": 0}, "on_each_pair's_order": {"agree": 8, "disagree": 0, "too_close_to_tell": 2}, "mean_difference": -0.004, "mean_absolute_difference_as_percent_of_the_mean_size": 3.2, "mean_absolute_difference_in_changes_between_members_as_percent_of_their_mean_size": 60.3}, "DD-PBE0 against HSE06, relaxed": {"on_each_member's_sign": {"agree": 5, "disagree": 0}, "on_each_pair's_order": {"agree": 8, "disagree": 0, "too_close_to_tell": 2}, "mean_difference": 0.388, "mean_absolute_difference_as_percent_of_the_mean_size": 28.5, "mean_absolute_difference_in_changes_between_members_as_percent_of_their_mean_size": 63.8}, "HISS against HSE06, relaxed": {"on_each_member's_sign": {"agree": 5, "disagree": 0}, "on_each_pair's_order": {"agree": 7, "disagree": 0, "too_close_to_tell": 3}, "mean_difference": 0.516, "mean_absolute_difference_as_percent_of_the_mean_size": 37.9, "mean_absolute_difference_in_changes_between_members_as_percent_of_their_mean_size": 110.3}}}, {"quantity": "the level (+1/0) over the valence edge, in eV", "methods_and_checks": ["Plane-wave PAW DFT in our DFT code, in periodic amorphous cells of about 72 metal atoms that a learned potential quenched and r²SCAN relaxed. r²SCAN found the structures, and the hybrids are single points there. DD-PBE0 has 1/ε∞ of exact exchange, and HISS is a double range-separated hybrid. Each site is an O that was chosen for having the largest share of its cell's highest filled level in r²SCAN. \"HSE06, relaxed\" is no single point, but has each structure converged again in HSE06. At each charge DFT relaxed starting structures about the site. Where a first round of those gave a form of the wanted sort, with an even number of electrons, a learned potential proposed more. The lowest form of that sort was taken, which needn't be the lowest in the cell. Where hops were searched, it then settled, step by step, into any lower minimum that it reaches with its charge kept, either over less than 0.2 eV or, if that minimum is no hop away, by a way no higher than its lowest hop. The film wasn't annealed about it. No atom comes or goes, and charge 0 is the perfect film. At +2 two O are bonded, as a peroxide. The first starts lay within about 3.5 Å of the chosen O, and were followed wherever they relaxed to. At +1 one hole is trapped, within 4.2 Å of the chosen O, and may lie on other atoms. A single hole counts as trapped if two atoms have at least 0.45 of its spin in r²SCAN, by Hirshfeld's moments. r²SCAN tends to spread a hole, and to distort the film too little about it. It may find none where a hybrid would, and the hybrids' single points may bind one too weakly. That, or a missed form, would make the correlation energy U too low. So a hole was also relaxed in HSE06 directly, with the metals pushed back from one O near the defect, and the spin set there. It began from r²SCAN's lowest minimum, or from the form with no hole, and r²SCAN's starts may include its result. In \"HSE06, relaxed\", levels and comparisons between sites take the lower of the two forms, unless that hole went over 4.2 Å away. Where it's over 0.1 eV the lower, those comparisons leave out the other methods' values that involve this charge, as a film's means always do. They leave out those values in every method where HSE06's hole didn't stay at the defect, and r²SCAN's lies over 0.2 eV above one that spread or went elsewhere. A formation energy has the Fermi level at the same method's conduction edge and has Kumagai and Oba's correction for a charge's images. A level (q/q′) is the Fermi level at which those charges' lowest forms tie. Unless they say otherwise, levels are counted from the same method's conduction edge in the perfect cell, with its atoms at rest, so a positive one is in the band. The valence edge is that cell's highest filled level, and a level under it means that the holes would rather be in the band. Two charges' forms may lie at different places, and what is calculated from both then includes the energy of that move. A site that has no such form, as one that traps nothing, has no value. At 30 sites of ten such defects in three compositions, r²SCAN's search was repeated with up to twice the starts and other random shakes. Of their 55 forms, 51 kept their energy within 0.05 eV. The other four differed by 0.3 to 0.5 eV (20 to 35% of r²SCAN's mean gap), two each way, so a search can miss a lower form. In cells four times as large, relaxed again in r²SCAN at the lower cutoff and with no new search, 55 formation energies moved by 0.13 eV, and 39 levels by 0.12 (root mean squares; both about 9% of that gap). Those of charged added O, of two holes and of two trapped electrons moved by up to 0.5. One lone hole spread further there. At the same structures, 16 r²SCAN levels differed in VASP by 0.04 eV, and 47 formation energies by 0.08 (root mean squares; 3 and 6% of that gap). From each method's conduction edge, 27 two-electron levels of added O, and of N, F or Cl in an O's place, lay on average 0.60 eV higher in r²SCAN than in the RPA with G₀W₀'s edge, and 0.42 higher in HSE06 (20 and 14% of G₀W₀'s gap). DD-PBE0's and HISS's differed from the RPA's by 2 and 4% of it (root mean squares). No energy or level of this defect in an amorphous film was compared with a measurement, so those and their trends with composition are unchecked. We found no sound measured energy of a peroxide of In, Ga or Zn. In crystals, the enthalpies of making Li₂O₂, SrO₂ and BaO₂ from their metals' oxides and O₂ were compared with measured ones, at 298 K and with r²SCAN's harmonic modes. HSE06's were too high by 0.29 eV for each added O (a root mean square; 49% of their size), which misses our bar of 0.2 eV, DD-PBE0's by 49%, HISS's by 41% and r²SCAN's by 27%. HSE06's changes between metals were off by 17% of the measured changes, within our bar of 50%. In crystalline β-Ga₂O₃ a spin resonance is put down to a hole that traps itself on one O, though that is disputed. r²SCAN's search found none there, which is a miss. HSE06's direct relaxation was added after that, and so doesn't count, but traps one, with its level 0.14 eV (3% of the gap) over the valence edge. HSE06's gap of amorphous InGaZnO₄ is 21% under measured ones, and DD-PBE0's and HISS's are 8 to 9% over."], "members": [{"member": "cell 1, site 133", "HSE06, relaxed": 0.75}, {"member": "cell 2, site 172", "r²SCAN": -0.13, "HSE06": 0.47, "DD-PBE0": 0.85, "HISS": 0.89, "HSE06, relaxed": 0.56}, {"member": "cell 3, site 102", "r²SCAN": 0.01, "HSE06": 0.52, "DD-PBE0": 0.89, "HISS": 0.83, "HSE06, relaxed": 0.66}, {"member": "cell 4, site 144", "HSE06, relaxed": 0.3}, {"member": "cell 5, site 112", "r²SCAN": -0.18, "HSE06": 0.49, "DD-PBE0": 0.87, "HISS": 0.93, "HSE06, relaxed": 0.6}, {"member": "cell 6, site 85", "r²SCAN": -0.05, "HSE06": 0.53, "DD-PBE0": 0.9, "HISS": 0.88, "HSE06, relaxed": 0.59}, {"member": "cell 7, site 175", "note": "Its defect led to a lower form of the cell.", "r²SCAN": -0.09, "HSE06": 0.57, "DD-PBE0": 0.95, "HISS": 0.91, "HSE06, relaxed": 0.62}], "agreement": {"margin": 0.05, "all methods": {"on_each_member's_sign": {"agree": 0, "disagree": 3, "too_close_to_tell": 2}, "on_each_pair's_order": {"agree": 0, "disagree": 3, "too_close_to_tell": 7}}, "r²SCAN against HSE06, relaxed": {"on_each_member's_sign": {"agree": 0, "disagree": 3, "too_close_to_tell": 2}, "on_each_pair's_order": {"agree": 3, "disagree": 0, "too_close_to_tell": 7}, "mean_difference": -0.694, "mean_absolute_difference_as_percent_of_the_mean_size": 114.5, "mean_absolute_difference_in_changes_between_members_as_percent_of_their_mean_size": null}, "HSE06 against HSE06, relaxed": {"on_each_member's_sign": {"agree": 5, "disagree": 0}, "on_each_pair's_order": {"agree": 1, "disagree": 0, "too_close_to_tell": 9}, "mean_difference": -0.09, "mean_absolute_difference_as_percent_of_the_mean_size": 14.9, "mean_absolute_difference_in_changes_between_members_as_percent_of_their_mean_size": null}, "DD-PBE0 against HSE06, relaxed": {"on_each_member's_sign": {"agree": 5, "disagree": 0}, "on_each_pair's_order": {"agree": 1, "disagree": 0, "too_close_to_tell": 9}, "mean_difference": 0.286, "mean_absolute_difference_as_percent_of_the_mean_size": 47.2, "mean_absolute_difference_in_changes_between_members_as_percent_of_their_mean_size": null}, "HISS against HSE06, relaxed": {"on_each_member's_sign": {"agree": 5, "disagree": 0}, "on_each_pair's_order": {"agree": 0, "disagree": 2, "too_close_to_tell": 8}, "mean_difference": 0.282, "mean_absolute_difference_as_percent_of_the_mean_size": 46.5, "mean_absolute_difference_in_changes_between_members_as_percent_of_their_mean_size": null}}}, {"quantity": "the correlation energy U, which is the second electron's level less the first's, in eV", "methods_and_checks": ["Plane-wave PAW DFT in our DFT code, in periodic amorphous cells of about 72 metal atoms that a learned potential quenched and r²SCAN relaxed. r²SCAN found the structures, and the hybrids are single points there. DD-PBE0 has 1/ε∞ of exact exchange, and HISS is a double range-separated hybrid. Each site is an O that was chosen for having the largest share of its cell's highest filled level in r²SCAN. \"HSE06, relaxed\" is no single point, but has each structure converged again in HSE06. At each charge DFT relaxed starting structures about the site. Where a first round of those gave a form of the wanted sort, with an even number of electrons, a learned potential proposed more. The lowest form of that sort was taken, which needn't be the lowest in the cell. Where hops were searched, it then settled, step by step, into any lower minimum that it reaches with its charge kept, either over less than 0.2 eV or, if that minimum is no hop away, by a way no higher than its lowest hop. The film wasn't annealed about it. No atom comes or goes, and charge 0 is the perfect film. At +2 two O are bonded, as a peroxide. The first starts lay within about 3.5 Å of the chosen O, and were followed wherever they relaxed to. At +1 one hole is trapped, within 4.2 Å of the chosen O, and may lie on other atoms. A single hole counts as trapped if two atoms have at least 0.45 of its spin in r²SCAN, by Hirshfeld's moments. r²SCAN tends to spread a hole, and to distort the film too little about it. It may find none where a hybrid would, and the hybrids' single points may bind one too weakly. That, or a missed form, would make the correlation energy U too low. So a hole was also relaxed in HSE06 directly, with the metals pushed back from one O near the defect, and the spin set there. It began from r²SCAN's lowest minimum, or from the form with no hole, and r²SCAN's starts may include its result. In \"HSE06, relaxed\", levels and comparisons between sites take the lower of the two forms, unless that hole went over 4.2 Å away. Where it's over 0.1 eV the lower, those comparisons leave out the other methods' values that involve this charge, as a film's means always do. They leave out those values in every method where HSE06's hole didn't stay at the defect, and r²SCAN's lies over 0.2 eV above one that spread or went elsewhere. A formation energy has the Fermi level at the same method's conduction edge and has Kumagai and Oba's correction for a charge's images. A level (q/q′) is the Fermi level at which those charges' lowest forms tie. Unless they say otherwise, levels are counted from the same method's conduction edge in the perfect cell, with its atoms at rest, so a positive one is in the band. The valence edge is that cell's highest filled level, and a level under it means that the holes would rather be in the band. Two charges' forms may lie at different places, and what is calculated from both then includes the energy of that move. A site that has no such form, as one that traps nothing, has no value. At 30 sites of ten such defects in three compositions, r²SCAN's search was repeated with up to twice the starts and other random shakes. Of their 55 forms, 51 kept their energy within 0.05 eV. The other four differed by 0.3 to 0.5 eV (20 to 35% of r²SCAN's mean gap), two each way, so a search can miss a lower form. In cells four times as large, relaxed again in r²SCAN at the lower cutoff and with no new search, 55 formation energies moved by 0.13 eV, and 39 levels by 0.12 (root mean squares; both about 9% of that gap). Those of charged added O, of two holes and of two trapped electrons moved by up to 0.5. One lone hole spread further there. At the same structures, 16 r²SCAN levels differed in VASP by 0.04 eV, and 47 formation energies by 0.08 (root mean squares; 3 and 6% of that gap). From each method's conduction edge, 27 two-electron levels of added O, and of N, F or Cl in an O's place, lay on average 0.60 eV higher in r²SCAN than in the RPA with G₀W₀'s edge, and 0.42 higher in HSE06 (20 and 14% of G₀W₀'s gap). DD-PBE0's and HISS's differed from the RPA's by 2 and 4% of it (root mean squares). No energy or level of this defect in an amorphous film was compared with a measurement, so those and their trends with composition are unchecked. We found no sound measured energy of a peroxide of In, Ga or Zn. In crystals, the enthalpies of making Li₂O₂, SrO₂ and BaO₂ from their metals' oxides and O₂ were compared with measured ones, at 298 K and with r²SCAN's harmonic modes. HSE06's were too high by 0.29 eV for each added O (a root mean square; 49% of their size), which misses our bar of 0.2 eV, DD-PBE0's by 49%, HISS's by 41% and r²SCAN's by 27%. HSE06's changes between metals were off by 17% of the measured changes, within our bar of 50%. In crystalline β-Ga₂O₃ a spin resonance is put down to a hole that traps itself on one O, though that is disputed. r²SCAN's search found none there, which is a miss. HSE06's direct relaxation was added after that, and so doesn't count, but traps one, with its level 0.14 eV (3% of the gap) over the valence edge. HSE06's gap of amorphous InGaZnO₄ is 21% under measured ones, and DD-PBE0's and HISS's are 8 to 9% over."], "members": [{"member": "cell 1, site 133", "HSE06, relaxed": -0.53}, {"member": "cell 2, site 172", "note": "Its charges' forms lie 5.4 Å apart.", "r²SCAN": -0.06, "HSE06": -0.74, "DD-PBE0": -0.75, "HISS": -0.84, "HSE06, relaxed": -0.66}, {"member": "cell 3, site 102", "r²SCAN": -0.1, "HSE06": -0.98, "DD-PBE0": -1.0, "HISS": -1.33, "HSE06, relaxed": -0.76}, {"member": "cell 4, site 144", "HSE06, relaxed": -1.0}, {"member": "cell 5, site 112", "note": "Its charges' forms lie 2.6 Å apart.", "r²SCAN": -0.29, "HSE06": -0.81, "DD-PBE0": -0.8, "HISS": -0.88, "HSE06, relaxed": -0.76}, {"member": "cell 6, site 85", "note": "Its charges' forms lie 2.2 Å apart.", "r²SCAN": -0.39, "HSE06": -0.91, "DD-PBE0": -0.92, "HISS": -1.04, "HSE06, relaxed": -0.89}, {"member": "cell 7, site 175", "note": "Its defect led to a lower form of the cell. Its charges' forms lie 3.9 Å apart.", "r²SCAN": -0.38, "HSE06": -0.8, "DD-PBE0": -0.81, "HISS": -0.87, "HSE06, relaxed": -0.72}], "agreement": {"margin": 0.05, "all methods": {"on_each_member's_sign": {"agree": 5, "disagree": 0}, "on_each_pair's_order": {"agree": 2, "disagree": 3, "too_close_to_tell": 5}}, "r²SCAN against HSE06, relaxed": {"on_each_member's_sign": {"agree": 5, "disagree": 0}, "on_each_pair's_order": {"agree": 5, "disagree": 0, "too_close_to_tell": 5}, "mean_difference": 0.514, "mean_absolute_difference_as_percent_of_the_mean_size": 67.8, "mean_absolute_difference_in_changes_between_members_as_percent_of_their_mean_size": 154.0}, "HSE06 against HSE06, relaxed": {"on_each_member's_sign": {"agree": 5, "disagree": 0}, "on_each_pair's_order": {"agree": 6, "disagree": 1, "too_close_to_tell": 3}, "mean_difference": -0.09, "mean_absolute_difference_as_percent_of_the_mean_size": 11.9, "mean_absolute_difference_in_changes_between_members_as_percent_of_their_mean_size": 86.0}, "DD-PBE0 against HSE06, relaxed": {"on_each_member's_sign": {"agree": 5, "disagree": 0}, "on_each_pair's_order": {"agree": 5, "disagree": 1, "too_close_to_tell": 4}, "mean_difference": -0.098, "mean_absolute_difference_as_percent_of_the_mean_size": 12.9, "mean_absolute_difference_in_changes_between_members_as_percent_of_their_mean_size": 94.0}, "HISS against HSE06, relaxed": {"on_each_member's_sign": {"agree": 5, "disagree": 0}, "on_each_pair's_order": {"agree": 4, "disagree": 1, "too_close_to_tell": 5}, "mean_difference": -0.234, "mean_absolute_difference_as_percent_of_the_mean_size": 30.9, "mean_absolute_difference_in_changes_between_members_as_percent_of_their_mean_size": 186.0}}}, {"quantity": "the formation energy at charge +2, in eV", "methods_and_checks": ["Plane-wave PAW DFT in our DFT code, in periodic amorphous cells of about 72 metal atoms that a learned potential quenched and r²SCAN relaxed. r²SCAN found the structures, and the hybrids are single points there. DD-PBE0 has 1/ε∞ of exact exchange, and HISS is a double range-separated hybrid. Each site is an O that was chosen for having the largest share of its cell's highest filled level in r²SCAN. \"HSE06, relaxed\" is no single point, but has each structure converged again in HSE06. At each charge DFT relaxed starting structures about the site. Where a first round of those gave a form of the wanted sort, with an even number of electrons, a learned potential proposed more. The lowest form of that sort was taken, which needn't be the lowest in the cell. Where hops were searched, it then settled, step by step, into any lower minimum that it reaches with its charge kept, either over less than 0.2 eV or, if that minimum is no hop away, by a way no higher than its lowest hop. The film wasn't annealed about it. No atom comes or goes, and charge 0 is the perfect film. At +2 two O are bonded, as a peroxide. The first starts lay within about 3.5 Å of the chosen O, and were followed wherever they relaxed to. At +1 one hole is trapped, within 4.2 Å of the chosen O, and may lie on other atoms. A single hole counts as trapped if two atoms have at least 0.45 of its spin in r²SCAN, by Hirshfeld's moments. r²SCAN tends to spread a hole, and to distort the film too little about it. It may find none where a hybrid would, and the hybrids' single points may bind one too weakly. That, or a missed form, would make the correlation energy U too low. So a hole was also relaxed in HSE06 directly, with the metals pushed back from one O near the defect, and the spin set there. It began from r²SCAN's lowest minimum, or from the form with no hole, and r²SCAN's starts may include its result. In \"HSE06, relaxed\", levels and comparisons between sites take the lower of the two forms, unless that hole went over 4.2 Å away. Where it's over 0.1 eV the lower, those comparisons leave out the other methods' values that involve this charge, as a film's means always do. They leave out those values in every method where HSE06's hole didn't stay at the defect, and r²SCAN's lies over 0.2 eV above one that spread or went elsewhere. A formation energy has the Fermi level at the same method's conduction edge and has Kumagai and Oba's correction for a charge's images. A level (q/q′) is the Fermi level at which those charges' lowest forms tie. Unless they say otherwise, levels are counted from the same method's conduction edge in the perfect cell, with its atoms at rest, so a positive one is in the band. The valence edge is that cell's highest filled level, and a level under it means that the holes would rather be in the band. Two charges' forms may lie at different places, and what is calculated from both then includes the energy of that move. A site that has no such form, as one that traps nothing, has no value. At 30 sites of ten such defects in three compositions, r²SCAN's search was repeated with up to twice the starts and other random shakes. Of their 55 forms, 51 kept their energy within 0.05 eV. The other four differed by 0.3 to 0.5 eV (20 to 35% of r²SCAN's mean gap), two each way, so a search can miss a lower form. In cells four times as large, relaxed again in r²SCAN at the lower cutoff and with no new search, 55 formation energies moved by 0.13 eV, and 39 levels by 0.12 (root mean squares; both about 9% of that gap). Those of charged added O, of two holes and of two trapped electrons moved by up to 0.5. One lone hole spread further there. At the same structures, 16 r²SCAN levels differed in VASP by 0.04 eV, and 47 formation energies by 0.08 (root mean squares; 3 and 6% of that gap). From each method's conduction edge, 27 two-electron levels of added O, and of N, F or Cl in an O's place, lay on average 0.60 eV higher in r²SCAN than in the RPA with G₀W₀'s edge, and 0.42 higher in HSE06 (20 and 14% of G₀W₀'s gap). DD-PBE0's and HISS's differed from the RPA's by 2 and 4% of it (root mean squares). No energy or level of this defect in an amorphous film was compared with a measurement, so those and their trends with composition are unchecked. We found no sound measured energy of a peroxide of In, Ga or Zn. In crystals, the enthalpies of making Li₂O₂, SrO₂ and BaO₂ from their metals' oxides and O₂ were compared with measured ones, at 298 K and with r²SCAN's harmonic modes. HSE06's were too high by 0.29 eV for each added O (a root mean square; 49% of their size), which misses our bar of 0.2 eV, DD-PBE0's by 49%, HISS's by 41% and r²SCAN's by 27%. HSE06's changes between metals were off by 17% of the measured changes, within our bar of 50%. In crystalline β-Ga₂O₃ a spin resonance is put down to a hole that traps itself on one O, though that is disputed. r²SCAN's search found none there, which is a miss. HSE06's direct relaxation was added after that, and so doesn't count, but traps one, with its level 0.14 eV (3% of the gap) over the valence edge. HSE06's gap of amorphous InGaZnO₄ is 21% under measured ones, and DD-PBE0's and HISS's are 8 to 9% over."], "members": [{"member": "cell 1, site 133", "r²SCAN": 1.98, "HSE06": 2.2, "DD-PBE0": 2.81, "HISS": 3.12, "HSE06, relaxed": 2.27}, {"member": "cell 2, site 172", "r²SCAN": 2.4, "HSE06": 2.54, "DD-PBE0": 3.15, "HISS": 3.38, "HSE06, relaxed": 2.57}, {"member": "cell 3, site 102", "r²SCAN": 1.65, "HSE06": 1.86, "DD-PBE0": 2.47, "HISS": 2.7, "HSE06, relaxed": 1.96}, {"member": "cell 4, site 144", "r²SCAN": 2.42, "HSE06": 2.61, "DD-PBE0": 3.22, "HISS": 3.48, "HSE06, relaxed": 2.68}, {"member": "cell 5, site 112", "r²SCAN": 2.06, "HSE06": 2.24, "DD-PBE0": 2.85, "HISS": 3.09, "HSE06, relaxed": 2.28}, {"member": "cell 6, site 85", "r²SCAN": 1.79, "HSE06": 2.11, "DD-PBE0": 2.71, "HISS": 3.08, "HSE06, relaxed": 2.14}, {"member": "cell 7, site 175", "note": "Its defect led to a lower form of the cell.", "r²SCAN": 2.06, "HSE06": 2.37, "DD-PBE0": 2.99, "HISS": 3.41, "HSE06, relaxed": 2.45}], "agreement": {"margin": 0.05, "all methods": {"on_each_member's_sign": {"agree": 7, "disagree": 0}, "on_each_pair's_order": {"agree": 15, "disagree": 0, "too_close_to_tell": 6}}, "HSE06 against r²SCAN": {"on_each_member's_sign": {"agree": 7, "disagree": 0}, "on_each_pair's_order": {"agree": 18, "disagree": 0, "too_close_to_tell": 3}, "mean_difference": 0.224, "mean_absolute_difference_as_percent_of_the_mean_size": 10.9, "mean_absolute_difference_in_changes_between_members_as_percent_of_their_mean_size": 23.0}, "DD-PBE0 against r²SCAN": {"on_each_member's_sign": {"agree": 7, "disagree": 0}, "on_each_pair's_order": {"agree": 18, "disagree": 0, "too_close_to_tell": 3}, "mean_difference": 0.834, "mean_absolute_difference_as_percent_of_the_mean_size": 40.7, "mean_absolute_difference_in_changes_between_members_as_percent_of_their_mean_size": 23.0}, "HISS against r²SCAN": {"on_each_member's_sign": {"agree": 7, "disagree": 0}, "on_each_pair's_order": {"agree": 15, "disagree": 0, "too_close_to_tell": 6}, "mean_difference": 1.13, "mean_absolute_difference_as_percent_of_the_mean_size": 55.0, "mean_absolute_difference_in_changes_between_members_as_percent_of_their_mean_size": 47.6}, "HSE06, relaxed against r²SCAN": {"on_each_member's_sign": {"agree": 7, "disagree": 0}, "on_each_pair's_order": {"agree": 18, "disagree": 0, "too_close_to_tell": 3}, "mean_difference": 0.284, "mean_absolute_difference_as_percent_of_the_mean_size": 13.9, "mean_absolute_difference_in_changes_between_members_as_percent_of_their_mean_size": 26.9}}}, {"quantity": "the formation energy at charge +1, in eV", "methods_and_checks": ["Plane-wave PAW DFT in our DFT code, in periodic amorphous cells of about 72 metal atoms that a learned potential quenched and r²SCAN relaxed. r²SCAN found the structures, and the hybrids are single points there. DD-PBE0 has 1/ε∞ of exact exchange, and HISS is a double range-separated hybrid. Each site is an O that was chosen for having the largest share of its cell's highest filled level in r²SCAN. \"HSE06, relaxed\" is no single point, but has each structure converged again in HSE06. At each charge DFT relaxed starting structures about the site. Where a first round of those gave a form of the wanted sort, with an even number of electrons, a learned potential proposed more. The lowest form of that sort was taken, which needn't be the lowest in the cell. Where hops were searched, it then settled, step by step, into any lower minimum that it reaches with its charge kept, either over less than 0.2 eV or, if that minimum is no hop away, by a way no higher than its lowest hop. The film wasn't annealed about it. No atom comes or goes, and charge 0 is the perfect film. At +2 two O are bonded, as a peroxide. The first starts lay within about 3.5 Å of the chosen O, and were followed wherever they relaxed to. At +1 one hole is trapped, within 4.2 Å of the chosen O, and may lie on other atoms. A single hole counts as trapped if two atoms have at least 0.45 of its spin in r²SCAN, by Hirshfeld's moments. r²SCAN tends to spread a hole, and to distort the film too little about it. It may find none where a hybrid would, and the hybrids' single points may bind one too weakly. That, or a missed form, would make the correlation energy U too low. So a hole was also relaxed in HSE06 directly, with the metals pushed back from one O near the defect, and the spin set there. It began from r²SCAN's lowest minimum, or from the form with no hole, and r²SCAN's starts may include its result. In \"HSE06, relaxed\", levels and comparisons between sites take the lower of the two forms, unless that hole went over 4.2 Å away. Where it's over 0.1 eV the lower, those comparisons leave out the other methods' values that involve this charge, as a film's means always do. They leave out those values in every method where HSE06's hole didn't stay at the defect, and r²SCAN's lies over 0.2 eV above one that spread or went elsewhere. A formation energy has the Fermi level at the same method's conduction edge and has Kumagai and Oba's correction for a charge's images. A level (q/q′) is the Fermi level at which those charges' lowest forms tie. Unless they say otherwise, levels are counted from the same method's conduction edge in the perfect cell, with its atoms at rest, so a positive one is in the band. The valence edge is that cell's highest filled level, and a level under it means that the holes would rather be in the band. Two charges' forms may lie at different places, and what is calculated from both then includes the energy of that move. A site that has no such form, as one that traps nothing, has no value. At 30 sites of ten such defects in three compositions, r²SCAN's search was repeated with up to twice the starts and other random shakes. Of their 55 forms, 51 kept their energy within 0.05 eV. The other four differed by 0.3 to 0.5 eV (20 to 35% of r²SCAN's mean gap), two each way, so a search can miss a lower form. In cells four times as large, relaxed again in r²SCAN at the lower cutoff and with no new search, 55 formation energies moved by 0.13 eV, and 39 levels by 0.12 (root mean squares; both about 9% of that gap). Those of charged added O, of two holes and of two trapped electrons moved by up to 0.5. One lone hole spread further there. At the same structures, 16 r²SCAN levels differed in VASP by 0.04 eV, and 47 formation energies by 0.08 (root mean squares; 3 and 6% of that gap). From each method's conduction edge, 27 two-electron levels of added O, and of N, F or Cl in an O's place, lay on average 0.60 eV higher in r²SCAN than in the RPA with G₀W₀'s edge, and 0.42 higher in HSE06 (20 and 14% of G₀W₀'s gap). DD-PBE0's and HISS's differed from the RPA's by 2 and 4% of it (root mean squares). No energy or level of this defect in an amorphous film was compared with a measurement, so those and their trends with composition are unchecked. We found no sound measured energy of a peroxide of In, Ga or Zn. In crystals, the enthalpies of making Li₂O₂, SrO₂ and BaO₂ from their metals' oxides and O₂ were compared with measured ones, at 298 K and with r²SCAN's harmonic modes. HSE06's were too high by 0.29 eV for each added O (a root mean square; 49% of their size), which misses our bar of 0.2 eV, DD-PBE0's by 49%, HISS's by 41% and r²SCAN's by 27%. HSE06's changes between metals were off by 17% of the measured changes, within our bar of 50%. In crystalline β-Ga₂O₃ a spin resonance is put down to a hole that traps itself on one O, though that is disputed. r²SCAN's search found none there, which is a miss. HSE06's direct relaxation was added after that, and so doesn't count, but traps one, with its level 0.14 eV (3% of the gap) over the valence edge. HSE06's gap of amorphous InGaZnO₄ is 21% under measured ones, and DD-PBE0's and HISS's are 8 to 9% over."], "members": [{"member": "cell 1, site 133", "HSE06, relaxed": 1.4}, {"member": "cell 2, site 172", "r²SCAN": 1.23, "HSE06": 1.64, "DD-PBE0": 1.95, "HISS": 2.11, "HSE06, relaxed": 1.61}, {"member": "cell 3, site 102", "r²SCAN": 0.88, "HSE06": 1.42, "DD-PBE0": 1.73, "HISS": 2.01, "HSE06, relaxed": 1.36}, {"member": "cell 4, site 144", "HSE06, relaxed": 1.84}, {"member": "cell 5, site 112", "r²SCAN": 1.18, "HSE06": 1.52, "DD-PBE0": 1.83, "HISS": 1.99, "HSE06, relaxed": 1.52}, {"member": "cell 6, site 85", "r²SCAN": 1.09, "HSE06": 1.51, "DD-PBE0": 1.82, "HISS": 2.06, "HSE06, relaxed": 1.51}, {"member": "cell 7, site 175", "note": "Its defect led to a lower form of the cell.", "r²SCAN": 1.22, "HSE06": 1.59, "DD-PBE0": 1.9, "HISS": 2.14, "HSE06, relaxed": 1.58}], "agreement": {"margin": 0.05, "all methods": {"on_each_member's_sign": {"agree": 5, "disagree": 0}, "on_each_pair's_order": {"agree": 3, "disagree": 1, "too_close_to_tell": 6}}, "r²SCAN against HSE06, relaxed": {"on_each_member's_sign": {"agree": 5, "disagree": 0}, "on_each_pair's_order": {"agree": 6, "disagree": 0, "too_close_to_tell": 4}, "mean_difference": -0.396, "mean_absolute_difference_as_percent_of_the_mean_size": 26.1, "mean_absolute_difference_in_changes_between_members_as_percent_of_their_mean_size": 59.6}, "HSE06 against HSE06, relaxed": {"on_each_member's_sign": {"agree": 5, "disagree": 0}, "on_each_pair's_order": {"agree": 8, "disagree": 0, "too_close_to_tell": 2}, "mean_difference": 0.02, "mean_absolute_difference_as_percent_of_the_mean_size": 1.3, "mean_absolute_difference_in_changes_between_members_as_percent_of_their_mean_size": 26.3}, "DD-PBE0 against HSE06, relaxed": {"on_each_member's_sign": {"agree": 5, "disagree": 0}, "on_each_pair's_order": {"agree": 8, "disagree": 0, "too_close_to_tell": 2}, "mean_difference": 0.33, "mean_absolute_difference_as_percent_of_the_mean_size": 21.8, "mean_absolute_difference_in_changes_between_members_as_percent_of_their_mean_size": 26.3}, "HISS against HSE06, relaxed": {"on_each_member's_sign": {"agree": 5, "disagree": 0}, "on_each_pair's_order": {"agree": 5, "disagree": 0, "too_close_to_tell": 5}, "mean_difference": 0.546, "mean_absolute_difference_as_percent_of_the_mean_size": 36.0, "mean_absolute_difference_in_changes_between_members_as_percent_of_their_mean_size": 73.7}}}]}